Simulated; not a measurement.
{"formula": "Ni3O4", "space_group": "Fd-3m", "property": "magnetic moments under pressure", "method": {"name": "r²SCAN+U (U = 2.4 eV on Ni), from cells of slightly less and more volume with the shape and atoms relaxed, at 0 K", "program": "dft", "known_error": "In our tests of r²SCAN on three strongly magnetic metals, the net moment's fall with pressure was within 12% of the measured one in two of them, but three times too small in YFe₂, and in 29 crystals whose d ln m/d ln V was 1 or more, another meta-GGA found no magnetic order in half, and typically differed by a factor of two in the rest."}, "notes": ["The remaining notes are on the crystal's structure and ground state.", "r²SCAN+U can choose the wrong magnetic order, or give one to a crystal that really has none."], "caution": "The crystal's structure or ground state is in some doubt; see the notes after the results.", "values": {"log_moment_slope_with_log_volume": 0.67, "hydrostatic_bulk_modulus_GPa": 198}, "structure": {"origin_choice": 2, "cell": {"a": 8.172}, "sites": [["Ni", "8a", 0.125, 0.125, 0.125], ["Ni", "16d", 0.5, 0.5, 0.5], ["O", "32e", 0.2571, 0.2571, 0.2571]], "relaxed_in": "r²SCAN+U (U = 2.4 eV on Ni)", "starting_structure": "a guess, made by putting other elements into another crystal's structure, and relaxing or resizing it with learned potentials"}, "ground_state": {"method": "r²SCAN+U", "program": "dft", "energy_above_hull_meV_per_atom": 51, "magnetic_order": "ferrimagnetic"}, "notes_on_the_results": {"notes": ["With 2% less and more volume (steps of 0.02 in ln V), and the shape and atoms relaxed, in the same magnetic order, the pressure changes by +4.14 and −3.78 GPa, which is a bulk modulus of 198 GPa.", "The integral of the spin density's size, which is 0.82 μB per atom, changes by −1.34% when squeezed and by +1.33% when stretched, so d ln m/d ln V is 0.67.", "The remaining notes are on the crystal's structure and ground state.", "The crystal's relaxation began in space group I4_1/amd with 14 atoms in the primitive cell, and ended within 0.03 Å of the higher symmetry of space group Fd-3m.", "The Ni ions lie on a symmetry axis and, by a rough count from the net moment, may have their d level partly filled, and no run started from a Jahn–Teller distortion that alternates from ion to ion. So r²SCAN+U could have missed a gap that needs such a distortion, or an order of the orbitals or charges.", "The crystal comes out as a metal with its U, which suits insulators: a U favours moments, and an order of charges or orbitals that would open a gap can be missed."]}, "run_times": {"this_property": ["r²SCAN+U relaxation in a fixed cell, 3 runs (14 atoms, 9×9×9 k-mesh, spin-polarised): from 14 s to 18 s (both of those: 3 steps) on 16 vCPUs (AMD EPYC), summing to 50 s."]}}